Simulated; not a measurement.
{"formula": "SrLa2In9", "space_group": "P4/mmm", "property": "Bader charges", "method": {"name": "r²SCAN, with Bader's analysis of the density", "program": "our DFT code", "known_error": "In our tests on over 100 crystals, our DFT code's and VASP's mean charges of an element differed by 0.01 e in the median, and by about 0.3 e at most, in perchlorates, where our DFT code's match a calculation with all the electrons."}, "notes": ["A Bader charge is not an oxidation state: in a salt it's usually smaller, and in an alloy it also counts how the atoms share the space.", "Our own script averages the atoms' charges, and gives any maximum of the density on a bond between two like atoms of a non-metal or metalloid to those atoms.", "Electrons between the atoms, as in an electride, count as an atom's unless the density has a maximum there."], "structure": {"cell": {"a": 4.777, "c": 14.375}, "sites": [["Sr", "1a", 0, 0, 0], ["La", "2g", 0, 0, 0.3354], ["In", "1c", 0.5, 0.5, 0], ["In", "2e", 0, 0.5, 0.5], ["In", "2h", 0.5, 0.5, 0.3343], ["In", "4i", 0, 0.5, 0.1682]], "relaxed_in": "r²SCAN", "starting_structure": "a calculated one from the Alexandria database"}, "values": {"mean_charges_e": {"Sr": 1.24, "La": 1.23, "In": -0.41}, "mean_basin_volumes_Å3": {"Sr": 19.1, "La": 23.9, "In": 29.0}}, "ground_state": {"method": "r²SCAN", "program": "our DFT code", "energy_above_hull_meV_per_atom": 44, "magnetic_order": "none"}, "run_times": {"this_property": ["Our DFT code, r²SCAN single point with Bader charges (12 atoms, 288 k-points): 33 s on 4 vCPUs (AMD EPYC)."]}}